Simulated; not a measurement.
{"formula": "HfSnSi2O7", "space_group": "C2", "property": "point defect", "of": {"defect": "O vacancy", "site": ["O", "4c", 0.1373, 0.1926, 0.2632]}, "method": {"name": "HSE06 supercell at one k-point, with the atoms held where r²SCAN left them after a search in PBEsol, and corrected for its size", "program": "VASP 6.6.1, with our DFT code for the band gap and the permittivities, and pydefect 0.10.1 for the correction", "known_error": "Seven anion vacancies' levels were 0.5 eV from measured ones on average."}, "notes": ["Only the nearest neighbours are listed, so longer bonds may be left out.", "The remaining notes are on the crystal's structure and ground state.", "The gap in r²SCAN is typically 20 to 30% too narrow, by our tests."], "caution": "Some of these results are doubtful; see the notes after them.", "structure": {"cell": {"a": 7.013, "b": 8.667, "c": 4.661, "beta": 100.49}, "sites": [["Hf", "2a", 0, 0, 0], ["Sn", "2a", 0, 0.3931, 0], ["Si", "4c", 0.2111, 0.6812, 0.428], ["O", "2b", 0, 0.6268, 0.5], ["O", "4c", 0.1373, 0.1926, 0.2632], ["O", "4c", 0.1808, 0.8404, 0.2381], ["O", "4c", 0.2081, 0.0447, 0.7575]], "relaxed_in": "r²SCAN", "starting_structure": "a calculated one from the Open Quantum Materials Database"}, "values": {"host_band_gap_eV": 4.16, "stable_charges": [2, 0, -1, -2], "transition_levels": [{"charges": "+2/0", "above_valence_band_eV": 1.9, "below_conduction_band_eV": 2.27}, {"charges": "0/-1", "above_valence_band_eV": 2.64, "below_conduction_band_eV": 1.52}, {"charges": "-1/-2", "above_valence_band_eV": 3.87, "below_conduction_band_eV": 0.3}]}, "ground_state": {"method": "r²SCAN", "program": "our DFT code", "energy_above_hull_meV_per_atom": 97, "magnetic_order": "none"}, "notes_on_the_results": {"notes": ["Charges from +2 to −2 were calculated, in a supercell of 88 atoms whose images lie 10.6 Å apart. There, at one mean-value k-point, away from Γ, VASP relaxed eleven defect structures with PBEsol, and then, with r²SCAN, the best at each charge that the defect held. A relaxation stops, often at its first step in the second functional, once it is predicted to gain under 4 meV more in the first or 8 meV in the second, and that gain is counted. One that runs out of steps may have up to 50 meV left. The size correction (after Kumagai and Oba) uses a static permittivity of 11 to 68 by axis. Of three sites it is on the one that is lowest at a charge of +2, by 0.00 and 1.41 eV in PBEsol. Its other charges were started only there, and on another site its levels may differ. Of the four sites that O has, only three were calculated.", "VASP then ran HSE06 on five of the defect's structures and on the perfect cell, with the atoms held. Those are the states that were stable in r²SCAN or might become so, and the hybrid hasn't tested any other charge. The valence-band top is the perfect cell's highest level, moved by r²SCAN's step from its k-point to the true top, and the gap of 4.2 eV is HSE06's by our DFT code. These values leave out spin–orbit coupling, which narrows the ground state's gap by 0.04 eV.", "As the Fermi level rises through the gap, the defect's charge goes from +2 to 0, then −1, then −2. (+2/0) lies 1.90 eV above the valence-band top and 2.27 eV below the conduction-band bottom. It takes more than one electron at once (negative U), and there the charge +1 lies 0.28 eV higher. (0/−1) lies 2.64 eV above the valence-band top and 1.52 eV below the conduction-band bottom. (−1/−2) lies 3.87 eV above the valence-band top and 0.30 eV below the conduction-band bottom.", "Counting from the valence-band top, the study from r²SCAN's energies, in the same gap, has (+2/0) at 1.91 eV; (0/−1) at 2.48 eV; (−1/−2) at 3.85 eV.", "At a charge of +2, its nearest Si (at first 1.63 Å away) moves about 0.85 Å outwards. At a charge of 0, its nearest Si (at first 1.63 Å away) moves about 0.15 Å inwards. At a charge of −1, with one unpaired electron and 73% of the atoms' spin on two Sn, one Sn atom nearby moves 1.0 Å towards the site, and then has 1 O at 2.23 Å and 1 Si at 2.69 Å, while one other Sn atom moves 0.5 Å towards the site. At a charge of −2, its nearest Si (at first 1.63 Å away) moves about 0.25 Å inwards.", "That near the conduction-band bottom, and at so high a charge, (−1/−2) may not lie in the gap at all, given the error of the correction for the cell's size.", "In the study in r²SCAN, the last electron at a charge of −2 is bound hardly more deeply, if at all, than one that traps itself in the perfect crystal, which gains 1.31 eV with its self-interaction avoided. So it may belong or pass to the host, and that charge may not be stable. HSE06 often makes so wide a gap too narrow, by a few tenths of an eV or, in the widest, by over 2 eV, so levels may lie further from one edge or both than is given, and one just inside the true gap may be missed."]}, "run_times": {"this_property": ["Our DFT code, r²SCAN single point (11 atoms, 75 k-points): 14 s on 4 vCPUs (Intel Xeon).", "Our DFT code, HSE06 single point (11 atoms, 36 k-points): 23 s on 16 vCPUs (AMD EPYC).", "Our DFT code, r²SCAN single point with band energies (11 atoms, 196 k-points, bands at 4 k-points): 20 s on 4 vCPUs (Intel Xeon).", "Our DFT code, r²SCAN DFPT Γ-point phonons, permittivity and Born charges with their ground state (11 atoms, 75 k-points, further k-points of its own for the field's response): 23 s on 16 vCPUs (AMD EPYC).", "pydefect, finite-size charge corrections, 18 runs: 2 to 3 s each on 4 vCPUs (AMD EPYC), summing to 48 s.", "Its runs, timed or not, include those on the perfect crystal, and the semilocal search for the defect's structures."]}}